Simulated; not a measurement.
{"formula": "Cs3Nb2S11", "space_group": "P2_1/c", "property": "electric field gradients and quadrupole couplings", "method": {"name": "r²SCAN+rVV10", "program": "dft", "known_error": "In our tests on 74 crystals, 83 quadrupole couplings of various elements lay typically 10% from the measured ones, and within 25% four times in five, though small ones can be far off."}, "notes": ["The gradients are for atoms at rest. Vzz is the tensor's principal value of largest size. A coupling is the size of eQVzz/h, for the isotope's tabulated quadrupole moment Q (Stone, IAEA, INDC(NDS)-0833, 2021). A site's number counts its element's sites in the structure's order.", "The remaining notes are on the crystal's structure and ground state.", "The gap in r²SCAN+rVV10 is typically 20 to 30% too narrow, by our tests."], "caution": "Some of these results are doubtful; see the notes after them.", "structure": {"cell": {"a": 12.045, "b": 8.146, "c": 19.541, "beta": 103.75}, "sites": [["Cs", "4e", 0.0088, 0.1797, 0.3383], ["Cs", "4e", 0.2283, 0.1836, 0.1204], ["Cs", "4e", 0.4587, 0.1507, 0.3563], ["Nb", "4e", 0.1965, 0.7266, 0.9963], ["Nb", "4e", 0.289, 0.6369, 0.3422], ["S", "4e", 0.0018, 0.123, 0.5143], ["S", "4e", 0.0824, 0.5207, 0.4565], ["S", "4e", 0.1082, 0.7262, 0.8432], ["S", "4e", 0.2062, 0.6116, 0.7827], ["S", "4e", 0.2284, 0.0729, 0.7702], ["S", "4e", 0.2549, 0.0518, 0.4719], ["S", "4e", 0.2541, 0.745, 0.6122], ["S", "4e", 0.2535, 0.5027, 0.454], ["S", "4e", 0.3693, 0.634, 0.9624], ["S", "4e", 0.4742, 0.7101, 0.3187], ["S", "4e", 0.4837, 0.5673, 0.4081]], "relaxed_in": "r²SCAN+rVV10", "starting_structure": "a measured one from the Crystallography Open Database"}, "values": {"sites": {"Cs1": {"Vzz_1e21_V_per_m2": 3.88, "asymmetry": 1.0, "isotope": "133Cs", "quadrupole_coupling_size_MHz": 0.322, "highest_NQR_line_MHz": 0.062}, "Cs2": {"Vzz_1e21_V_per_m2": 3.98, "asymmetry": 0.68, "isotope": "133Cs", "quadrupole_coupling_size_MHz": 0.33, "highest_NQR_line_MHz": 0.067}, "Cs3": {"Vzz_1e21_V_per_m2": -4.21, "asymmetry": 0.84, "isotope": "133Cs", "quadrupole_coupling_size_MHz": 0.349, "highest_NQR_line_MHz": 0.069}, "Nb1": {"Vzz_1e21_V_per_m2": 6.02, "asymmetry": 0.4, "Vzz_axis": "towards a neighbouring S", "isotope": "93Nb", "quadrupole_coupling_size_MHz": 46.6, "highest_NQR_line_MHz": 7.66}, "Nb2": {"Vzz_1e21_V_per_m2": 7.64, "asymmetry": 0.34, "Vzz_axis": "at 21° to its shortest bond (to S)", "isotope": "93Nb", "quadrupole_coupling_size_MHz": 59.1, "highest_NQR_line_MHz": 9.76}, "S1": {"Vzz_1e21_V_per_m2": 23.4, "asymmetry": 0.4, "isotope": "33S", "quadrupole_coupling_size_MHz": 39.3, "highest_NQR_line_MHz": 20.2}, "S2": {"Vzz_1e21_V_per_m2": 23.8, "asymmetry": 0.5, "isotope": "33S", "quadrupole_coupling_size_MHz": 39.9, "highest_NQR_line_MHz": 20.8}, "S3": {"Vzz_1e21_V_per_m2": 23.0, "asymmetry": 0.45, "isotope": "33S", "quadrupole_coupling_size_MHz": 38.7, "highest_NQR_line_MHz": 20.0}, "S4": {"Vzz_1e21_V_per_m2": 22.7, "asymmetry": 0.64, "isotope": "33S", "quadrupole_coupling_size_MHz": 38.2, "highest_NQR_line_MHz": 20.3}, "S5": {"Vzz_1e21_V_per_m2": -3.16, "asymmetry": 0.3, "isotope": "33S", "quadrupole_coupling_size_MHz": 5.29, "highest_NQR_line_MHz": 2.69}, "S6": {"Vzz_1e21_V_per_m2": 22.2, "asymmetry": 0.62, "isotope": "33S", "quadrupole_coupling_size_MHz": 37.3, "highest_NQR_line_MHz": 19.8}, "S7": {"Vzz_1e21_V_per_m2": -3.61, "asymmetry": 0.48, "isotope": "33S", "quadrupole_coupling_size_MHz": 6.06, "highest_NQR_line_MHz": 3.15}, "S8": {"Vzz_1e21_V_per_m2": 18.9, "asymmetry": 0.23, "isotope": "33S", "quadrupole_coupling_size_MHz": 31.6, "highest_NQR_line_MHz": 16.0}, "S9": {"Vzz_1e21_V_per_m2": 21.9, "asymmetry": 0.45, "isotope": "33S", "quadrupole_coupling_size_MHz": 36.8, "highest_NQR_line_MHz": 19.0}, "S10": {"Vzz_1e21_V_per_m2": 24.1, "asymmetry": 0.67, "isotope": "33S", "quadrupole_coupling_size_MHz": 40.5, "highest_NQR_line_MHz": 21.7}, "S11": {"Vzz_1e21_V_per_m2": 23.3, "asymmetry": 0.65, "isotope": "33S", "quadrupole_coupling_size_MHz": 39.1, "highest_NQR_line_MHz": 20.9}}}, "ground_state": {"method": "r²SCAN+rVV10", "program": "dft", "energy_above_hull_meV_per_atom": 0, "magnetic_order": "none"}, "notes_on_the_results": {"notes": ["By Löwdin's projections, Nb1's d orbitals hold 3.90 electrons, and dxy + dx²−y² − (dxz + dyz)/2 − dz² is +0.09, with z along the axis of Vzz; Nb2's d orbitals hold 3.89 electrons, and dxy + dx²−y² − (dxz + dyz)/2 − dz² is +0.11, with z along the axis of Vzz. These counts move charge from anions to cations, so they compare only between sites with like neighbours, and to about 0.03 electron. A positive imbalance makes Vzz more positive, but uneven p orbitals, which aren't counted, often outweigh it.", "Where the asymmetry is near 1, Vzz's sign and axis say little."]}, "run_times": {"this_property": ["r²SCAN+rVV10 single point with electric field gradients (64 atoms, 24 k-points): 56 s on 16 vCPUs (AMD EPYC).", "r²SCAN+rVV10 single point (64 atoms, 24 k-points): 2.5 min on 16 vCPUs (Intel Xeon).", "Together these used 55 vCPU-minutes."]}}